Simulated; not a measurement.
{"fragment": "CH2C(O)CHC(CH)O", "formula": "C5H4O2", "covered_by": "N*, 4 in the cell, or 4.0 a nm²", "face": "Rh(111)", "about": "Part of a network of reactions for the thermal atomic layer deposition of Rh on itself. The slab was cut from the crystal at rev-vdW-DF2's lattice (a = 3.811 Å), and is 6.6 Å thick, with its lowest 50% of atoms held. In rev-vdW-DF2's tests of this slab with Cl, CO and an adatom, a finer k-mesh than the energies' moved an energy of adsorption by up to 0.01 eV (0.6%), a wider cell (where the site was the same) by 0.04 eV (2.1%), and more held layers by 0.06 eV (3.0%), where the percentages are of those energies' mean size. The clean slab has no moment in rev-vdW-DF2, but r²SCAN+rVV10 has a magnetic state that is 3 meV an atom lower, which isn't used.", "method": "Plane-wave PAW DFT in our DFT code. rev-vdW-DF2 made the structures and vibrations, from starts that learned potentials proposed, and r²SCAN+rVV10, optB88-vdW and RPBE are single points on those structures. optB88-vdW is close kin to rev-vdW-DF2, so their agreement shows little. RPBE has no dispersion, so it binds large fragments too weakly, to the slab and to each other. A star marks what is adsorbed. Energies are electronic, with no zero-point energy unless they say so. PET-MAD ran with D3 dispersion. The slab is Rh64, with its lowest 32 atoms held, in a cell of 1.01 nm² by 22.5 Å, with a dipole correction. Its k-mesh is 2×2 shifted for structures and 3×3 shifted for energies, which are extrapolated from a Gaussian smearing of 0.2 eV. Each energy had a search for lower electronic states. rev-vdW-DF2's also tested for a magnet, and the other methods have spin only where it found one. In a bond or a structure the slab's atoms are marked (s) and the layer's (l), and z is from the slab's highest atom under the layer alone. Atoms count as bonded within 1.22 times the sum of their covalent radii plus 0.1 Å, and hollows of different stacking aren't told apart. Wavenumbers are with the slab held still, so by the reduced mass the stretch of a bond to one of its atoms is too low, by up to about half where that atom is much the lighter. The layer is held still too, so the stretch of a heavy atom's bond to one of its light atoms can be several times too low. The layer's copies are spectators, and whatever the equation names is added to them. Every structure has that same count, which stay whole on the slab but are arranged anew, and its energy is taken against the layer alone, as its own search arranged it, which needn't be the lowest way. What is added can squeeze the spectators into the rest of a small cell, which can cost more than on a wide face at this coverage. Only a metal atom that is added, bare or in a complex, may bond to spectators, and not if one of its ligands is their like. Any other bond to one counts as another species, and so as another step. Whether such a layer would form, or last at a process's temperature, isn't tested here.", "the_layer_alone_in_rev-vdW-DF2": {"copies_by_their_bonds": {"N to 3 Rh": 4}}, "known_errors": ["Against 9 binding energies of H, O and small molecules on Ru, Rh and Ir, derived from measurements, the mean absolute error was 0.33 eV (29% of the mean size) in rev-vdW-DF2, 0.49 (43%) in r²SCAN+rVV10, 0.33 (29%) in optB88-vdW and 0.29 (25%) in RPBE. In rev-vdW-DF2, all of them were too strong. RPBE's error is mostly that of NH₃ and two alkanes, which it binds too weakly or not at all. In rev-vdW-DF2, 7 differences between them of over 0.2 eV (0.61 on average) were 25% off, and 100% had the right sign. So rev-vdW-DF2 missed our pass mark (0.2 eV and 25%, with differences under 50% off and 85% right in sign). Trends between faces are barely tested. No measured case had a halogen, a precursor or a large ligand, or was on Mo or a compound.", "That check is of clean faces. Among spectators only two values were checked, water's binding among O on Ru and CO's barrier to burning among O on Rh (with 0.44 of a layer, against the measured 0.5), and the mean absolute error was 0.18 eV (20% of the mean size) in rev-vdW-DF2, 0.33 (37%) in r²SCAN+rVV10, 0.18 (21%) in optB88-vdW and 0.27 (30%) in RPBE. These are too few for a pass.", "A lower arrangement may exist. A fragment that is no step's reactant has seldom had such a start.", "Of 161 random states and tops on covered faces, a search twice as long from another seed found one lower by over 0.1 eV for 29 (18%), by 1.12 eV at most, and only a higher one for 25. It found one for 1 of the 2 that had none.", "In 14 random cases with no spin in the narrower cells, VASP's r²SCAN+rVV10 gave the saddles' heights over their two ends within 0.008 eV of this program's on average (1.0% of their mean size), and 0.04 eV at worst."], "search": "The learned potential PET-MAD relaxed 56 starts, and then 48 changes to the lowest. Some were set aside, as it broke up (6 starts); it bonded to a spectator (2 starts). Another learned potential relaxed the lowest again. DFT relaxed 5 of the proposed structures.", "reaction": "5 CH4(g) + 2 H2O(g) → CH2C(O)CHC(CH)O* + 10 H2(g)", "its_energy_eV": {"covered": {"rev-vdW-DF2": 6.0, "r²SCAN+rVV10": 6.52, "optB88-vdW": 5.93, "RPBE": 8.49, "range": "2.56 eV, 38% of their mean size (0.59 eV without RPBE)", "signs": "agree"}, "clean": {"rev-vdW-DF2": 5.54, "r²SCAN+rVV10": 6.03, "optB88-vdW": 5.47, "RPBE": 7.88}}, "rise_from_the_clean_face_eV": {"rev-vdW-DF2": 0.46, "r²SCAN+rVV10": 0.49, "optB88-vdW": 0.46, "RPBE": 0.61, "range": "0.15 eV, 30% of their mean size (0.03 eV without RPBE)", "signs": "agree"}, "in_rev-vdW-DF2": {"bonded": "C to 2 Rh; C to 1 Rh (×2); O to 1 Rh", "bonded_on_the_clean_face": "C to 2 Rh; C to 1 Rh (×2); O to 1 Rh", "bonds_to_the_slab_Å": {"C1–Rh(s)": [2.02, 2.09], "C5–Rh(s)": [2.1], "C8–Rh(s)": [2.14], "O11–Rh(s)": [2.04]}, "own_bonds_Å": {"C1–C3": 1.48, "C3–O4": 1.22, "C3–C5": 1.51, "C5–C7": 1.47, "C7–C8": 1.45, "C7–O11": 1.31}, "bader_charge_e": -0.58, "bader_charges_e": {"C1": -0.25, "C3": 0.97, "O4": -1.03, "C5": -0.12, "C7": 0.67, "C8": -0.11, "O11": -1.01}, "work_function_eV": {"the_layer_alone": 5.8, "with_it": 6.08}, "wavenumbers_cm-1": "42 110 128 199 291 304 332 349 393 436 462 561 599 642 683 741 803 837 902 908 955 996 1123 1167 1208 1261 1309 1419 1622 2944 3004 3008 3092", "to_the_nearest_spectators_Å": ["H6–N(l) 2.55", "H2–N(l) 2.68", "C1–N(l) 3.05"], "structure_Å": "C1 0.00 0.00 1.65; H2 0.80 -0.52 2.19; C3 -0.89 0.70 2.59; O4 -0.69 0.68 3.80; C5 -2.08 1.46 2.04; H6 -3.03 1.07 2.42; C7 -2.06 2.93 2.06; C8 -0.83 3.69 2.15; H9 -0.97 4.72 2.50; H10 0.05 3.19 2.56; O11 -3.21 3.55 1.99; Rh(s) -0.69 -0.96 0.01; Rh(s) 0.64 1.28 0.12; Rh(s) -2.04 1.34 -0.06; Rh(s) -0.71 3.70 0.02; Rh(s) -3.40 3.64 -0.04; N(l) -4.83 -0.12 1.06; N(l) 2.02 -2.59 1.00; N(l) 2.08 2.16 1.09"}, "run_times": ["a search for a fragment's layers with the learned potential PET-MAD (84 atoms): 974 s on 16 vCPUs (AMD EPYC).", "anneals by molecular dynamics, and relaxations with a learned potential, and not DFT (68 atoms): 95 s on one shared H100.", "relaxations with a learned potential, and not DFT, 2 runs (68 to 79 atoms): 1 to 2 s each on one shared H100.", "rev-vdW-DF2 relaxation of a slab in our DFT code, 9 runs (68 to 79 atoms): 28 to 248 s each on 16 vCPUs (AMD EPYC, Intel Xeon).", "rev-vdW-DF2 single point on a slab in our DFT code, with a search for lower electronic states, 3 runs (68 to 79 atoms): 59 to 563 s each on 16 vCPUs (AMD EPYC, Intel Xeon).", "a search for a fragment's poses with the learned potential PET-MAD (75 atoms): 247 s on 16 vCPUs (AMD EPYC).", "a search for a fragment's poses among spectators with the learned potential PET-MAD (79 atoms): 283 s on 16 vCPUs (Intel Xeon).", "r²SCAN+rVV10 single point on a slab in our DFT code, with a search for lower electronic states, 2 runs (68 to 79 atoms): 112 to 436 s each on 16 vCPUs (AMD EPYC, Intel Xeon).", "optB88-vdW single point on a slab in our DFT code, with a search for lower electronic states, 2 runs (68 to 79 atoms): 33 to 72 s each on 16 vCPUs (AMD EPYC, Intel Xeon).", "RPBE single point on a slab in our DFT code, with a search for lower electronic states, 2 runs (68 to 79 atoms): 34 to 48 s each on 16 vCPUs (AMD EPYC).", "rev-vdW-DF2 force constants of an adsorbate by finite differences in our DFT code, 2 runs (79 atoms): 1,746 to 1,840 s each on 16 vCPUs (Intel Xeon)."]}